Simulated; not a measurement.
{"formula": "TiO2", "space_group": "C2/m", "property": "point defect", "of": {"defect": "interstitial O"}, "method": {"name": "DD-RSH-CAM supercell at one k-point, with the atoms held where r²SCAN left them after a search in PBEsol, and corrected for its size", "program": "VASP 6.6.1, with our DFT code for the band gap and the permittivities, and pydefect 0.10.1 for the correction", "known_error": "This sort of defect wasn't checked systematically, but donors' levels deeper than 0.1 eV were 0.4 eV from measured ones on average, and anion vacancies' 0.2 eV."}, "notes": ["Charges from +4 to −2 were calculated, in a supercell of 96 atoms whose images lie 9.9 Å apart. There, at one mean-value k-point, away from Γ, VASP relaxed 19 defect structures with PBEsol, and then, with r²SCAN, the best at each charge that the defect held. A relaxation stops, often at its first step in the second functional, once it is predicted to gain under 4 meV more in the first or 8 meV in the second, and that gain is counted. One that runs out of steps may have up to 50 meV left. The size correction (after Kumagai and Oba) uses a static permittivity of 26 to 32 by axis.", "Each charge's spin was chosen in PBEsol, at a k-point that splits degenerate levels, so a higher one may be the true one. Only its likeliest places were calculated, so a lower one may have been missed. Only the nearest neighbours are listed, so longer bonds may be left out.", "The remaining notes are on the crystal's structure and ground state.", "In a wide-gap oxide of Ti, V, Nb, Ta, Mo or W, the gap in r²SCAN is typically 0 to 15% below the measured edge of absorption, by our tests."], "caution": "Some of these results are doubtful; see the notes after them.", "values": {"host_band_gap_eV": 5.48, "stable_charges": [3, 2, 1, 0, -2], "transition_levels": [{"charges": "+3/+2", "above_valence_band_eV": 1.43, "below_conduction_band_eV": 4.05}, {"charges": "+2/+1", "above_valence_band_eV": 2.07, "below_conduction_band_eV": 3.4}, {"charges": "+1/0", "above_valence_band_eV": 2.65, "below_conduction_band_eV": 2.83}, {"charges": "0/-2", "above_valence_band_eV": 3.58, "below_conduction_band_eV": 1.89}]}, "structure": {"cell": {"a": 12.187, "b": 3.733, "c": 6.561, "beta": 107.01}, "sites": [["Ti", "4i", 0.1007, 0, 0.2097], ["Ti", "4i", 0.1944, 0, 0.7827], ["O", "4i", 0.0583, 0, 0.8705], ["O", "4i", 0.133, 0, 0.5036], ["O", "4i", 0.264, 0, 0.1531], ["O", "4i", 0.3615, 0, 0.7942]], "relaxed_in": "r²SCAN", "starting_structure": "a calculated one from the Materials Project"}, "ground_state": {"method": "r²SCAN", "program": "our DFT code", "energy_above_hull_meV_per_atom": 0, "magnetic_order": "none"}, "notes_on_the_results": {"notes": ["VASP then ran DD-RSH-CAM on seven of the defect's structures and on the perfect cell, with the atoms held. Those are the states that were stable in r²SCAN or might become so, and the hybrid hasn't tested any other charge. The valence-band top is the perfect cell's highest level, moved by r²SCAN's step from its k-point to the true top, and the gap of 5.5 eV is DD-RSH-CAM's by our DFT code. DD-RSH-CAM's share of exact exchange falls from 100% at short range to 18% at long range, which is the inverse of the crystal's electronic permittivity, and is half way between at 0.3 Å. Where a band edge is made of d levels whose shell isn't full, DD-RSH-CAM's gap can be far too wide: by 1 to 3 eV in the monoxides from MnO to NiO (Liu et al., 2020, J. Phys.: Condens. Matter 32, 015502). In our tests it is 0.7 eV too wide in TiO₂, whose shell is empty, and in LiCoO₂, whose cobalt has no moment, it is 6.5 eV where HSE06 gives 4.2.", "As the Fermi level rises through the gap, the defect's charge goes from +3 to +2, then +1, then 0, then −2. (+3/+2) lies 1.43 eV above the valence-band top and 4.05 eV below the conduction-band bottom. (+2/+1) lies 2.07 eV above the valence-band top and 3.40 eV below the conduction-band bottom. (+1/0) lies 2.65 eV above the valence-band top and 2.83 eV below the conduction-band bottom. (0/−2) lies 3.58 eV above the valence-band top and 1.89 eV below the conduction-band bottom. It takes more than one electron at once (negative U), and there the charge −1 lies 0.36 eV higher.", "Counting from the valence-band top, the study from r²SCAN's energies, in HSE06's gap of 4.4 eV, has (+3/+2) at 0.77 eV; (+2/+1) at 1.39 eV; (+1/0) at 1.62 eV; (0/−2) at 2.79 eV. That puts (+3/+2) 3.61 eV, (+2/+1) 2.99 eV, (+1/0) 2.76 eV and (0/−2) 1.58 eV below HSE06's conduction-band bottom.", "At a charge of −2, it has 2 Ti at 1.88 Å. At a charge of 0, it has 1 O at 1.49 Å, and one O atom has moved 0.8 Å away from it. At a charge of +1, with one unpaired electron and 90% of the atoms' spin on two O, it has 1 O at 1.34 Å. At a charge of +2, it has 2 O at 1.46 Å. At a charge of +3, with one unpaired electron and 59% of the atoms' spin on one O, it has 2 O at 1.36 Å.", "At a charge of +3, DD-RSH-CAM leaves a force of 2.2 eV/Å, net of any in the perfect cell, on an atom, so that state might gain up to some tenths of an eV by relaxing.", "In the study in r²SCAN, the last hole at a charge of +3 is bound hardly more deeply, if at all, than one that traps itself in the perfect crystal, which gains 0.63 eV with its self-interaction avoided. So it may belong or pass to the host, and that charge may not be stable.", "Another form of this crystal is 2 meV per atom lower, so this one may be unstable to a distortion that this supercell can't hold."]}, "run_times": {"this_property": ["Our DFT code, r²SCAN DFPT permittivity and Born charges with their ground state (12 atoms, 72 k-points, further k-points of its own for the field's response): 15 s on 16 vCPUs (Intel Xeon).", "Our DFT code, RPA@r²SCAN dielectric matrix at one q-point with its ground state (12 atoms, 6 k-points, 1,281 empty bands, 150 eV screening cutoff): 19 s on 16 vCPUs (AMD EPYC).", "Our DFT code, DD-RSH-CAM single point (12 atoms, 36 k-points): 31 s on 16 vCPUs (AMD EPYC).", "Our DFT code, DD-RSH-CAM's screened stand-in single point with band energies (12 atoms, 36 k-points, bands at 6 k-points): 70 s on 16 vCPUs (AMD EPYC).", "Our DFT code, r²SCAN single point (12 atoms, 72 k-points): 7 s on 4 vCPUs (AMD EPYC).", "Our DFT code, HSE06 single point with band energies (12 atoms, 36 k-points, bands at 6 k-points): 52 s on 16 vCPUs (AMD EPYC).", "Our DFT code, r²SCAN single point with band energies (12 atoms, 135 k-points, bands at 4 k-points): 7 s on 4 vCPUs (AMD EPYC).", "Our DFT code, r²SCAN DFPT Γ-point phonons, permittivity and Born charges with their ground state (12 atoms, 72 k-points, further k-points of its own for the field's response): 17 s on 16 vCPUs (AMD EPYC).", "pydefect, finite-size charge corrections, 27 runs: 2 to 4 s each on 4 vCPUs, summing to 64 s.", "Its runs, timed or not, include those on the perfect crystal, and the semilocal search for the defect's structures."]}}